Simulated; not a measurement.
{"formula": "Nb4AlC3", "space_group": "P6_3/mmc", "property": "the elastic constants, and the bulk, shear and Young's moduli", "method": {"name": "small strains, starting from the crystal as relaxed in SCAN", "program": "VASP 6.6.1", "run_in": "SCAN", "as_run": ["VASP strained the relaxed crystal, in SCAN."], "in_general": "The cell is strained slightly along each independent direction, its atoms are relaxed, and the elastic constants are read from the stresses, in the ground state's own method and magnetic order. The moduli are Hill's means for a dense polycrystal at 0 K. They say how a perfect crystal gives at first, and nothing of when it yields or breaks. Our DFT code, VASP or ABINIT gives the forces and stresses, and our own scripts fit the constants to them. Outside our DFT code they also relax the atoms, and they correct VASP's stress for its cutoff."}, "notes": ["VASP strained the relaxed crystal, in SCAN."], "caution": "Some of these results are doubtful; see the notes after them.", "structure": {"cell": {"a": 3.136, "c": 24.241}, "sites": [["Nb", "4e", 0, 0, 0.157], ["Nb", "4f", "1/3", "2/3", 0.0552], ["Al", "2c", "1/3", "2/3", 0.25], ["C", "2a", 0, 0, 0], ["C", "4f", "1/3", "2/3", 0.6084]], "relaxed_in": "SCAN", "starting_structure": "a calculated one from the Materials Project"}, "values": {"bulk_modulus_in_GPa": 226, "shear_modulus_in_GPa": 154, "Young's_modulus_in_GPa": 376}, "notes_on_the_results": {"notes": ["Elastic constants in GPa (atoms relaxed under strains of about 2%, x along a and y in the plane of a and b): C₁₁ = 446, C₁₂ = 130, C₁₃ = 134, C₃₃ = 357, C₄₄ = 165.", "A polycrystal, by Hill's mean: bulk modulus 226 GPa, shear modulus 154 GPa, Young's modulus 376 GPa, Poisson's ratio 0.22.", "A strain moves atoms by up to 0.07 Å, so a constant may depend on the strain's size."]}, "run_times": {"this_calculation": ["The learned potential PET-OMat, finite-difference Hessian to precondition DFT's relaxation, 5 runs (16 atoms): 8 to 14 s each on 4 vCPUs (AMD EPYC), summing to 49 s.", "VASP, SCAN relaxation in a fixed cell for the elastic constants, 3 runs (16 atoms, 972 k-points): from 27 min (3 steps) to 35 min (2 steps) on 16 vCPUs (AMD EPYC), summing to 93 min.", "VASP, SCAN relaxation in a fixed cell for the elastic constants, 2 runs (16 atoms, 972 k-points, 4 steps): 66 to 90 min each on 32 vCPUs (AMD EPYC).", "VASP, SCAN single point for the elastic constants (16 atoms, 972 k-points): 8.4 min on 16 vCPUs (AMD EPYC).", "Together these used 110 vCPU-hours."]}}